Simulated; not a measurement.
{"formula": "KBeCrS3", "space_group": "Cmcm", "property": "magnetic ground state among collinear orders", "method": {"name": "r²SCAN", "program": "dft", "known_error": "On insulators without a U in our tests, it told rightly whether a magnet has a net moment or is an antiferromagnet in 124 of 135, missed measured ordered moments by 0.4 μB on average, and gave an order to 9 of 22 that really have none. Its competing phases and elements may have used any of our builds. Put on one zero, their energies agreed within 0.13 meV per atom in nine of ten, but about one magnetic run in fifty ended in another state."}, "notes": ["The moments are spins alone, and a site's is that within a sphere whose radius is about 0.4 of its atom's shortest bond.", "A label such as S2 counts that element's sites, in the structure's order."], "caution": "Some of these results are doubtful; see the notes after them.", "structure": {"cell": {"a": 3.561, "b": 14.018, "c": 9.373}, "sites": [["K", "4c", 0, 0.2574, 0.25], ["Be", "4c", 0, 0.5347, 0.25], ["Cr", "4a", 0, 0, 0], ["S", "4c", 0, 0.9455, 0.25], ["S", "8f", 0, 0.3894, 0.5602]], "relaxed_in": "r²SCAN", "starting_structure": "a calculated one from the Open Quantum Materials Database"}, "values": {"magnetic_order": "antiferromagnetic", "kind_of_order_is_decided_in_this_method": true, "net_moment_μB_per_formula_unit": 0.0, "site_moments_μB": {"Cr": [2.78, -2.78], "S2": [0.03, -0.03]}, "list_of_orders": [{"order": "the ground state's order (spins opposed in none of the Cr–Cr pairs at 3.56 Å, all at 4.69 Å and none at 7.23 Å)", "energy_meV_per_magnetic_atom": -5.5}, {"order": "spins opposed in none of the Cr–Cr pairs at 3.56 Å, all at 4.69 Å and all at 7.23 Å", "energy_meV_per_magnetic_atom": -5.4}, {"order": "spins opposed in none of the Cr–Cr pairs at 3.56 Å, half at 4.69 Å and none at 7.23 Å", "energy_meV_per_magnetic_atom": -0.9}, {"order": "spins opposed in none of the Cr–Cr pairs at 3.56 Å, half at 4.69 Å and all at 7.23 Å", "energy_meV_per_magnetic_atom": -0.8}, {"order": "parallel spins", "energy_meV_per_magnetic_atom": 0}]}, "ground_state": {"method": "r²SCAN", "program": "dft", "energy_above_hull_meV_per_atom": 0}, "notes_on_the_results": {"notes": ["By their coarse meshes of k-points, the list's energies can be several meV off.", "Spins are parallel out to 3.56 Å, and opposed in all of the Cr–Cr pairs at 4.69 Å and in all at 5.89 Å. The spins form alternating (001) layers, 4.7 Å apart. The pairs that S bridges at over 140° are Cr–S–Cr at 4.69 Å (144°), all opposed.", "This is the lowest state found from 12 collinear starts. The list's distances and energies, per Cr, are from rougher runs with fewer k-points, on the structure relaxed from parallel spins. With the full k-points, and relaxed only where that promised a gain, this state lies 5.5 meV per Cr below parallel spins. Relaxing this order promised next to no gain, so its structure is the one to which the parallel start relaxed. The list leaves out further states, from +0.1 up.", "Without a U, the gap in r²SCAN of a compound with moments on an open d shell can be several times too narrow."]}}